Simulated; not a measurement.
{"material": "amorphous Si₅₀B₂₁La₁₇Sr₁₂ oxide", "nominal_atomic_percent": {"B": 7.81, "La": 6.32, "O": 62.83, "Si": 18.59, "Sr": 4.46}, "how_its_cells_were_made": "The learned potential PET-MAD-S 1.6 cooled 6 melts of about 100 atoms (starting temperature 3700 to 4400 K) at 100 to 120 K/ps, with its pressure corrected to DFT's, to 45% of their starting temperature, and then to 300 K in a few ps. VASP, in r²SCAN+rVV10 without spin, then relaxed each glass's atoms and volume at 0 K. Springs kept the hot anions from pairing. So fast a quench leaves more disorder than a real glass has, and the composition may really crystallise or unmix.", "caution": "Some of these results are doubtful; see the notes after them.", "cells": 6, "density": {"method": "The volume that VASP's r²SCAN+rVV10 gave after the learned potential's quench.", "known_error": "It was 4% from the measured density (root mean square) in 45 oxide glasses and dense films.", "g_per_cm3": 3.47}, "thermal_conductivity": {"method": "Calculated by the harmonic theory of Allen and Feldman, in r²SCAN+rVV10 without spin, by our plane-wave PAW DFT code. That relaxed each cell's atoms again at its volume, to 0.003 eV/Å, and found its force constants by perturbation theory, at 500 eV and Γ. They were interpolated to 4×4×4 wavevectors, with the long-ranged forces of the Born charges. A mode's diffusivity sums its couplings to the others by the heat flux, and we gave that sum's delta function a Gaussian's standard deviation of 1.3 to 1.4 meV, which is four spacings of the lower half of the modes. The modes have Bose–Einstein statistics, and the structure is frozen at every temperature. Anharmonicity, the long free paths of sound waves, any electrons' heat and a film's interfaces are left out.", "known_error": "It usually reads low, and it failed its check on films. For about 55 bulk oxide glasses at room temperature, it gave a median 0.8 of the measured value, and 0.65 to 1.1 for eight in ten. About a quarter of those were measured as diffusivities, which we multiplied by our own heat capacities. For 19 oxide and nitride films the median was 0.8 too, but that range was 0.5 to 1.6, and it predicted the changes between one laboratory's films no better than assuming none. In–Zn and In–Ga–Zn oxides read 0.45 to 0.75, and no oxide of Hf or Zr could be checked. Other temperatures are nearly unchecked, and the cold values can be much lower still, as Si₃N₄'s was at 100 K.", "numerical_tests": "In tests on three to fourteen oxide cells each, other k-points, a higher cutoff or HSE06 moved the value at 300 K by under 2%. Twice the atoms moved Al₂O₃'s by 2%, and SiO₂'s by −1 ± 8%. VASP's force constants, with our own sum, agreed within 3% in two cells.", "cautions": ["Some of these results are doubtful; see the notes after them."], "at_300_k_w_per_m_k": 0.598, "its_standard_error_over_the_cells": 0.01, "by_cell_at_300_k_w_per_m_k": {"1": 0.601, "2": 0.586, "3": 0.637, "4": 0.622, "5": 0.598, "6": 0.545}, "thermal_diffusivity_at_300_k_mm2_per_s": 0.312, "by_temperature_w_per_m_k": {"100 K": 0.344, "150 K": 0.444, "200 K": 0.513, "250 K": 0.561, "300 K": 0.598, "400 K": 0.649, "500 K": 0.681, "600 K": 0.703}, "notes_on_the_results": {"cautions": ["In cells 3 and 6, some interpolated modes away from Γ are imaginary, and are left out."]}}, "minimum_thermal_conductivity": {"method": "Cahill and Pohl's formula, for comparison, with the speeds of sound from Voigt's averages of VASP's r²SCAN+rVV10 elastic constants. For those a learned potential proposed how the ions follow a strain.", "known_error": "For about 75 oxides and nitrides, the value at 300 K was a median 1.0 times the measured one, and 0.7 to 1.6 for eight in ten. Such cells' Young's moduli average about a fifth under the measured ones, so the speeds are probably a tenth low.", "longitudinal_and_transverse_speeds_km_per_s": [4.78, 2.68], "at_300_k_w_per_m_k": 0.89, "at_high_temperature_w_per_m_k": 0.98}, "thermodynamics": {"method": "Our harmonic sums over the same r²SCAN+rVV10 modes of our DFT code, at constant volume.", "known_error": "They weren't checked against measurements. They leave out anharmonicity, expansion, the glass transition and the configurational entropy.", "heat_capacity_j_per_g_k": {"100 K": 0.235, "150 K": 0.341, "200 K": 0.426, "250 K": 0.495, "300 K": 0.553, "400 K": 0.64, "500 K": 0.699, "600 K": 0.74}, "vibrational_entropy_at_300_k_j_per_k_and_mole_of_atoms": 17.1, "zero_point_energy_mev_per_atom": 95.3}, "vibrations": {"method": "Our sums over the same harmonic r²SCAN+rVV10 modes and Allen–Feldman diffusivities of our DFT code, with the cells pooled. A participation ratio is 1 where all atoms share a mode's energy equally.", "known_error": "They weren't checked against measurements. In four cells of various glasses, VASP's wavenumbers agreed within about 5 cm⁻¹ (root mean square). So small a cell describes the lowest band poorly, and overstates a localised mode's participation ratio.", "columns": ["per cent of the modes", "their mean diffusivity in mm²/s", "per cent of the conductivity at 300 K", "their mean participation ratio at Γ", "per cent of the infrared intensity at Γ, by the Born charges of every cell"], "by_wavenumber_per_cm": {"0 to 100": [9.0, 0.593, 26.8, 0.22, 0.8], "100 to 200": [15.9, 0.393, 30.3, 0.36, 3.7], "200 to 300": [12.8, 0.272, 15.6, 0.38, 4.4], "300 to 400": [10.6, 0.25, 10.6, 0.36, 4.0], "400 to 500": [10.3, 0.237, 8.5, 0.36, 7.7], "500 to 600": [6.5, 0.144, 2.8, 0.26, 4.8], "600 to 700": [5.1, 0.122, 1.5, 0.21, 3.8], "700 to 800": [5.4, 0.138, 1.4, 0.2, 4.2], "800 to 900": [3.8, 0.07, 0.4, 0.14, 5.5], "900 to 1000": [5.8, 0.103, 0.6, 0.12, 15.8], "1000 to 1100": [6.8, 0.165, 1.0, 0.16, 17.9], "1100 to 1200": [3.8, 0.154, 0.4, 0.1, 9.3], "1200 to 1300": [1.4, 0.09, 0.1, 0.05, 4.4], "1300 to 1400": [1.2, 0.108, 0.0, 0.04, 6.3], "1400 to 1500": [1.3, 0.117, 0.0, 0.04, 5.7], "1500 to 1600": [0.1, 0.03, 0.0, 0.02, 0.3], "1600 to 1700": [0.1, 0.03, 0.0, 0.02, 0.6], "1900 to 2000": [0.1, 0.022, 0.0, 0.02, 0.7]}}, "dielectric_response": {"method": "Perturbation theory in r²SCAN+rVV10 by our DFT code, on a shifted 2×2×2 mesh, with the ions' part from the harmonic modes at Γ. One soft mode can dominate that part in a cell, so these are medians over every cell.", "known_error": "These weren't themselves checked against measurements. In 356 oxide cells both constants were a median 2% above those of a method in VASP, whose static constant erred by about 25% against measured oxides. That one was 1.6 to 1.8 times too high for five of nine films with much La or Zr, and only 0.4 to 0.6 of the four highest measured constants, those of Nb₂O₅, SrTa₂O₆, LaLuO₃ and a bismuth borate.", "electronic_dielectric_constant": 2.7, "static_dielectric_constant": 8.84, "mean_born_charges_e": {"B": 2.19, "La": 3.93, "O": -1.79, "Si": 3.22, "Sr": 2.46}}, "notes_on_the_results": {"caution": ["In these cells, as last relaxed in r²SCAN+rVV10 by our DFT code, boron has only two neighbours within 2 Å at 2 of 47 sites. The learned potential's fast quench often leaves such atoms, which a real glass needn't have. In r²SCAN+rVV10, cells with them typically have a harmonic mode at 1,800 to 2,100 cm⁻¹, which cells without them lack."]}, "run_times": ["r²SCAN+rVV10 relaxation, perturbation theory with a field and Allen–Feldman sums in our DFT code, 6 runs (97 to 102 atoms): 419 to 513 s each on 16 vCPUs (AMD EPYC)."]}